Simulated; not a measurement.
{"formula": "RbNaCuBr4", "space_group": "P-1", "property": "orbital make-up of the electronic states", "method": {"name": "r²SCAN+U+rVV10 (U = 3 eV on Cu), with Löwdin's projections of the states", "program": "our DFT code", "known_error": "In our tests on eleven compounds of Cr to Ni, VASP's U, which acts on other orbitals than our DFT code's, gave the d states 1 to 9 points more of the valence edge, in one made the lowest empty state another band's, and moved the d states' centre up by up to 0.4 eV and the anion's p down by up to 0.6 in the five where those were compared, while another choice of orbitals often changes a share by 10 to 60% of itself."}, "notes": ["Our DFT code projects the states on free atoms' orbitals, made orthogonal by Löwdin's method, and our own script averages over energy, so counts and shares are approximate.", "A shell's centre is the mean energy of the middle 80% of its filled states, over all its element's atoms, and its marks are the means around their 10% and 90% points. Its count includes its share of the bonds, so a formally empty shell has one too.", "Energies are from the valence-band top, and states are counted down to −12 eV, or −17 for Rb 4p and Br 4p. A shell may have gaps between its marks, so its centre is a mean and needn't be a level. Weight in a distant band can pull a mark far out, and the centre too.", "The U lowers the filled states of the shell that it acts on and raises the empty ones, so these figures depend on its size.", "The shares of the highest filled and the lowest empty state are means over any states that are degenerate with them. Those within 0.3 eV can differ, since a flatter band nearby can outweigh that state.", "The rest of the states lies in shells that aren't named, such as most elements' outer s, or in no orbital, as between the atoms. Most metals' empty p shells aren't projected on, so their neighbours' counts and shares take in part of that weight.", "These states are calculated without spin–orbit coupling, which would split Br 4p and Rb 4p.", "The remaining notes are on the crystal's structure and ground state.", "In our tests on five chlorides and bromides, the gap in r²SCAN with a U was up to 1.5 eV too narrow.", "r²SCAN+U+rVV10 can choose the wrong magnetic order, or give one to a crystal that really has none.", "With a U, an order of the d orbitals can distort a crystal far more than it really does."], "caution": "The crystal's structure or ground state is in some doubt; see the notes after the results.", "structure": {"cell": {"a": 6.982, "b": 7.475, "c": 8.839, "alpha": 104.84, "beta": 104, "gamma": 93.57}, "sites": [["Rb", "2i", 0.1812, 0.1786, 0.3573], ["Na", "2i", 0.2165, 0.382, 0.8937], ["Cu", "2i", 0.3404, 0.7066, 0.2396], ["Br", "2i", 0.1109, 0.7784, 0.0183], ["Br", "2i", 0.1134, 0.6487, 0.388], ["Br", "2i", 0.3869, 0.0669, 0.721], ["Br", "2i", 0.4996, 0.5683, 0.7764]], "relaxed_in": "r²SCAN+U+rVV10 (U = 3 eV on Cu)", "starting_structure": "a calculated one from the Alexandria database"}, "values": {"filled_shells": {"Rb 4p": {"electrons_per_atom": 6.0, "centre_eV": -9.4, "lower_mark_eV": -9.4, "upper_mark_eV": -9.4}, "Cu 3d": {"electrons_per_atom": 9.5, "centre_eV": -3.22, "lower_mark_eV": -4.2, "upper_mark_eV": -1.2}, "Br 4p": {"electrons_per_atom": 5.6, "centre_eV": -1.34, "lower_mark_eV": -3.2, "upper_mark_eV": -0.3}}, "shares_within_0.3_eV_of_the_valence_band_top_percent": {"Br 4p": 88, "Cu 3d": 11, "the rest": 1}, "shares_within_0.3_eV_of_the_conduction_band_bottom_percent": {"Br 4p": 54, "Cu 3d": 43, "the rest": 3}, "shares_of_the_highest_filled_state_percent": {"Br 4p": 87, "Cu 3d": 12, "the rest": 1}, "shares_of_the_lowest_empty_state_percent": {"Br 4p": 52, "Cu 3d": 45, "the rest": 3}}, "ground_state": {"method": "r²SCAN+U+rVV10", "program": "our DFT code", "energy_above_hull_meV_per_atom": 48, "magnetic_order": "antiferromagnetic"}, "notes_on_the_results": {"notes": ["The highest energy at which Rb 4p holds most of the states is −9.32 eV, and the next band begins 4.60 eV above that.", "The remaining notes are on the crystal's structure and ground state.", "The crystal's relaxation began in space group P2_1/m with 14 atoms in the primitive cell, and didn't keep that symmetry.", "Against the structure on which the magnetic orders were first compared, the lowest one's relaxation strains the crystal by up to 16.9% and shifts atoms by up to 0.99 Å.", "The electrons with a U may settle in several states, and this is the lowest that a search found in this cell."]}, "run_times": {"this_property": ["Our DFT code, r²SCAN+U+rVV10 single point with density of states (28 atoms, 45 k-points, 270-point k-mesh for the density of states, spin-polarised): 18 min on 16 vCPUs (Intel Xeon)."]}}